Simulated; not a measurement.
{"formula": "Ba3CaAm2O9", "space_group": "P-3m1", "property": "electric field gradients and quadrupole couplings", "method": {"name": "r²SCAN", "program": "dft", "known_error": "In our tests on 74 crystals, none a known magnet or with a U, 83 quadrupole couplings lay typically 10% from the measured ones, but small ones can be far off, and in four salts with nearly degenerate d orbitals Fe's Mössbauer splittings were mostly 1.6 to 3 times too large."}, "notes": ["The gradients are for atoms at rest. Vzz is the tensor's principal value of largest size. A coupling is the size of eQVzz/h, for the isotope's tabulated quadrupole moment Q (Stone, IAEA, INDC(NDS)-0833, 2021). A site's number counts its element's sites in the structure's order.", "Spin–orbit coupling is left out, which can move the gradients at and beside Am. In our tests it moved some heavy elements' by next to nothing, and Bi's in Bi₂Se₃ by over half.", "The gradients are those of the magnetic state, whose order, uneven filling of the orbitals or slight distortion can give a site a gradient or an asymmetry that the structure's symmetry forbids. Where it makes a site's atoms differ, the largest is given. An NQR line leaves out the hyperfine field of that order, which would split it.", "The remaining notes are on the crystal's structure and ground state.", "Nearly all the compounds of Am from which the hull is built are copies of like elements' compounds, so a missing competing phase is likelier than usual.", "A partly filled 5f shell has several states in r²SCAN, and a calculation can end in one that is up to 0.1 eV per atom above the lowest, with another gap and another ranking of the magnetic orders. In our tests against measurement, r²SCAN bound trivalent americium too weakly, by about 0.8 eV for each Am atom, and tetravalent by 0.4. So it can make americium divalent where it really isn't.", "r²SCAN puts the filled 5f levels of americium too high and the empty ones too low, so the real gap may be much wider than r²SCAN's, as it was by 1.5 to 2 eV in our tests of three dioxides.", "With spin–orbit coupling a gap in r²SCAN is usually too narrow, so it needn't be nearer the real one than the gap without.", "r²SCAN can choose the wrong magnetic order, or give one to a crystal that really has none."], "caution": "The crystal's structure or ground state is in some doubt; see the notes after the results.", "values": {"sites": {"Ba1": {"Vzz_1e21_V_per_m2": -1.55, "asymmetry": 0.0, "isotope": "137Ba", "quadrupole_coupling_size_MHz": 8.84, "highest_NQR_line_MHz": 4.42}, "Ba2": {"Vzz_1e21_V_per_m2": 0.69, "asymmetry": 0.0, "isotope": "137Ba", "quadrupole_coupling_size_MHz": 3.92, "highest_NQR_line_MHz": 1.96}, "Ca": {"Vzz_1e21_V_per_m2": -0.068, "asymmetry": 0.0, "isotope": "43Ca", "quadrupole_coupling_size_MHz": 0.067, "highest_NQR_line_MHz": 0.014}, "Am": {"Vzz_1e21_V_per_m2": null}, "O1": {"Vzz_1e21_V_per_m2": 4.97, "asymmetry": 0.03, "Vzz_axis": "towards a neighbouring Am", "isotope": "17O", "quadrupole_coupling_size_MHz": 3.07, "highest_NQR_line_MHz": 0.922}, "O2": {"Vzz_1e21_V_per_m2": 2.36, "asymmetry": 0.06, "Vzz_axis": "along its bonds to Am and Ca", "isotope": "17O", "quadrupole_coupling_size_MHz": 1.46, "highest_NQR_line_MHz": 0.437}}}, "structure": {"cell": {"a": 6.12, "c": 7.518}, "sites": [["Ba", "1a", 0, 0, 0], ["Ba", "2d", "1/3", "2/3", 0.3481], ["Ca", "1b", 0, 0, 0.5], ["Am", "2d", "1/3", "2/3", 0.8343], ["O", "3e", 0.5, 0, 0], ["O", "6i", 0.1745, 0.8255, 0.6751]], "relaxed_in": "r²SCAN", "starting_structure": "a guess, made by putting other elements into another crystal's structure, with its cell estimated from like compounds, by learned potentials and a fit to DFT's volumes"}, "ground_state": {"method": "r²SCAN", "program": "dft", "energy_above_hull_meV_per_atom": 0, "magnetic_order": "antiferromagnetic"}, "notes_on_the_results": {"notes": ["In 10²¹ V/m², Vzz comes out as +1.31 (asymmetry 0.00) at Am. That isn't given as a value, since the f shell may be partly filled, and this calculation can't be relied on for which of its orbitals are filled.", "By Löwdin's projections, O1's p orbital along the axis of Vzz holds 1.48 electrons, and the two across it 1.66 each on average; O2's p orbital along the axis of Vzz holds 1.54 electrons, and the two across it 1.66 each on average. These counts move charge from anions to cations, so they compare only between sites with like neighbours, and to about 0.03 electron. In our tests an imbalance of under 0.2 electron followed the gradient poorly.", "The remaining notes are on the crystal's structure and ground state.", "The ground state's moments on americium are the spins alone, without the orbital moments that spin–orbit coupling brings. The real moments on americium, and their order, may be quite different, or they may vanish."]}, "run_times": {"this_property": ["r²SCAN single point with electric field gradients (15 atoms, 144 k-points, spin-polarised): 97 s on 4 vCPUs (Intel Xeon).", "r²SCAN single point (15 atoms, 144 k-points, spin-polarised): 1.7 min on 4 vCPUs (Intel Xeon).", "Together these used 13 vCPU-minutes."]}}